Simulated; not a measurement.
{"defect": "a dangling bond on Ga, backed by three N", "passivant": "S", "place": "0.6 Å into the GaN from interface 1, the Ga face, (0001), of GaN under Si₃N₄", "stack": "Si₃N₄ on the polar faces of GaN", "series": ["one dangling bond's passivants (at H160, a dangling bond on Ga, backed by three N) in a stack of Si₃N₄ on the polar faces of GaN, by the passivant", "S on the dangling bonds in a stack of Si₃N₄ on the polar faces of GaN", "S, at the dangling bond that H160 leaves in a stack of Si₃N₄ on the polar faces of Al₀.₂₅Ga₀.₇₅N, and in stacks of the same bonding, by the channel's share of Al"], "model": "The clean cell has 292 atoms and is 11.5 × 11.5 Å in the plane. It repeats 12 Å of GaN and 11 Å of amorphous Si₃N₄, with no vacuum. In the plane the GaN has r²SCAN's lattice constant (a = 3.184 Å). The film is one small network of about 3.0 g/cm³, which stands in for the glass. 10% of its atoms are H, which its band edges and permittivity leave out. Interface 1 has 13 Ga–N bonds to the film. Interface 2 has seven N–Si bonds to the film, with three threefold N atoms left unbonded to it. Both faces' bonding was chosen by counting electrons, to fill every bond and to offset the crystal's polarisation. In r²SCAN the highest filled level, which lies mostly on N in the film, is 0.4 eV over the channel's valence edge. The cell has one twofold N atom, five fourfold N atoms and one fivefold Si atom. The cell is one of 48 networks that were annealed by switching bonds under a model of springs, with 21 H atoms on chosen sorts of site. The learned potential PET-MAD relaxed the lowest, and r²SCAN chose among eight for a low energy, a clean gap, a small field in the channel and a usual density. The cell was aged until 47 anneals and pushes with PET-MAD proposed nothing that r²SCAN put 0.01 eV lower. r²SCAN then relaxed its atoms and its period. A real interface has many local structures, and this is only one.", "method": "Plane-wave PAW DFT in our DFT code, with waves that fade out about a cutoff of 510 eV and end at 561, the one k-point (¼, ¼, ¼) and 0.01 eV of Gaussian smearing. The meta-GGA r²SCAN and the screened hybrid HSE06 each relaxed all the atoms, at a fixed lattice. The learned potential PET-MAD, which knows no charge, relaxed 12 starts of the bare defect and 42 with the passivant, and proposed their forms. Rough neutral single points, and then the relaxed states' orbitals, suggested which charges could be stable with the Fermi level between about 0.0 and 4.8 eV on HSE06's scale below. No charge past ±4 was tried, nor past ±2 in a cell that differs from the clean one only by an O atom or an added H. r²SCAN relaxed the likeliest forms, and any that were built by rule, with the charge +1, 0 or −1 when bare and +3, +2, +1, 0 or −1 with the passivant. In each charge that the passivated one held, it also relaxed any new form among the lowest two that another learned potential found from those forms and 32 or more distortions. For the passivated defect that search had two rounds, whose starts and forms are counted together, repeats included. The second had more and other distortions, and handed up to twice as many forms to r²SCAN. HSE06 relaxed the lowest of them, and further starts. Each charge's lowest state was then solved again with a free spin and a search for lower electronic states. A charge counts only if it stays at the defect, and its periodic images are removed by this study's own solution of Komsa and Pasquarello's model for layered dielectrics. The single points are only of the charges that HSE06 holds. So small a cell can't show a shallow level. A layer's band edges are calculated apart, in the same functional on a k-mesh, and lined up by the potential at its inner atoms. They are the bulk material's, and lack a thin layer's confinement, though a monolayer's are those of the lone sheet. A crystal's have r²SCAN's shift from spin–orbit coupling, which nothing else has, and a glass's lie in the tails of its bands. No energy has vibrations or temperature.", "known_errors": "Against 10 measured activation energies of H₂'s reaction with dangling bonds and of the H's loss, with zero-point terms, HSE06 was 0.35 eV off on average (16% of their size). That missed our marks, but beat predicting no change between like cases. The others' mean misses were: HISS 0.36 eV (17%), r²SCAN 0.39 eV (18%). At the Si and Ge of a channel, its barriers counted from H₂ in the gas were on average 0.33 eV too low (21%), and its energies to free an H atom 0.48 eV too high (18%). Some of the measured barriers count from H₂ dissolved in the oxide, which could move that first error by 0.1 eV (6%) either way. Those are all in Si, SiGe, SiC or SiO₂, and no other material's, passivant's or step's energy was checked. r²SCAN's anharmonic X–H stretches were on average 2.6% from 12 measured ones, some of them on free surfaces. That failed our check, as it did no better between like cases than predicting no change. Against 10 measured levels of dangling bonds at Si and SiC under SiO₂, HSE06 was 0.58 eV off on average (28% of the gap). That failed our check, as it did no better between like cases than predicting no change. On Si its +1/0 levels were on average 0.31 eV too low (28%), and its 0/−1 levels 0.13 eV too high (12%). On SiC those of a C adatom over a second-layer C, which may not be the measured centre, were 2.01 eV too high (62%). On the hollow site, which was tried afterwards, its +1/0 level was 0.43 eV too low (13%), and its 0/−1 level 0.92 eV too high (28%). Against 46 measured levels of main-group defects in bulk crystals, placed in the middle of such stacks' channels, HSE06 gave a value for 43, and was 0.13 eV off on average (7% of the gap). That missed our marks, but beat predicting no change between like cases. Against 24 measured levels of transition metals placed likewise, HSE06 was 0.18 eV off on average (13% of the gap). That passed our check. Against 9 measured levels in insulators, which are less surely assigned, HSE06 gave a value for 7, and was 0.54 eV off on average (8% of the insulator's calculated gap), mostly too low. That missed our marks, but beat predicting no change between like cases. Against 36 measured valence offsets at insulators, HSE06 was 0.73 eV off on average (36% of their size), mostly too low. That missed our marks, but beat predicting no change between like cases. HSE06's isotropic hyperfine couplings were a median of 22% from 9 measured ones. That missed our marks, but beat predicting no change between like cases. This stack's HSE06 barrier for holes from amorphous Si₃N₄ into GaN, at its (0001) face, is 0.10 eV (23%) over the median of 4 laboratories' measurements, which span 1.6 eV. This stack's HSE06 barrier for holes from GaN into amorphous Si₃N₄, at its (000-1) face, is 0.51 eV (11% of the latter layer's calculated gap) under the median of 2 laboratories' measurements. At the nitride's K centre (a dangling bond on Si with three N behind it), HSE06 had the neutral's spin on that Si, as measured, at 6 of 6 sites, and the measured negative U at 2 of 6 sites (with no value at 1). The mean of its two levels was 1.22 eV too low (27% of the gap). This is no independent check. A 4×4 k-mesh moved r²SCAN's formation energies of seven defects by up to 0.03 eV (about 1%) in a stack on Si that is 12 Å wide, and a Si vacancy's by 0.18 eV (about 5%) in one of 11 Å. The search for forms had one round unless the method says two, and it can miss a lower one, above all in a glass. After one round, a harder search put some charge over 0.1 eV lower in r²SCAN in 18 of 70 random defects, by 0.55 eV on average (19% of those formation energies) and up to 1.3. After two, a third round did so in 8 of 50 others, by 0.47 eV on average (23% of those formation energies) and up to 1.0. A state with fewer than two unpaired electrons had our DFT code's light search for lower electronic states, and its standard one lowered none of 180 such states. In 139 defects, VASP's r²SCAN levels on the same structures differed by 0.02 eV on average (0.8% of the first layer's HSE06 gap). In 73 cases drawn at random, a wider search from another seed found a passivated form over 0.1 eV lower in r²SCAN for 21, by up to 3.44 eV (74% of its binding energy). In 69 cases, VASP's r²SCAN binding energy on the same structures differed by 0.03 eV on average (0.5%).", "notes": ["The stack was built round an H atom at this site, so a larger passivant may have less room than one that was there as the insulator grew.", "In each charge the search preferred forms in which the passivant stays as a cap on that atom. One with other bonds can be lower.", "In HSE06 the passivant isn't only a cap, as it also bonds to other atoms: in charge +3, Si201, N261 and N291; in charge +2 and +1, Si201 and N291; in charge 0 and −1, Si201. Such a charge's energies aren't those of one bond.", "Where a charge has rebonded, that goes into its binding and reaction energies too.", "In HSE06 the valence band of amorphous Si₃N₄ reaches into the gap of GaN, to 0.53 eV, so a level or a Fermi level under that lies in that band.", "Bare: In HSE06's charge −1 every held start rebonded, so that the defect left the site at which it was made, or spread into the glass. A level to a charge that stayed includes that rearrangement, which needn't be undone when the carrier returns.", "With the passivant: In charge +2 the atoms ended in different forms in HSE06 and r²SCAN, so part of their difference is one of structure.", "With the passivant: In HSE06's charge +2 and +1 the defect's rebonding has left Si194 short of a bond, about 5 Å away and 4.1 Å into the amorphous Si₃N₄ from interface 1, the Ga face, (0001), of GaN under Si₃N₄. A carrier on such an atom counts as staying at the defect, but the place given and the model of the images don't follow it there. ", "With the passivant: The defect may have further levels in its own layer's wider gap, since a charge whose orbital lies in the bands of GaN can't be kept on it here.", "With the passivant: A level within about 1 eV of an edge of amorphous Si₃N₄ may be that of a carrier which the glass traps by itself, beside the defect."], "conventions": "Edges, levels and orbitals count from each functional's own valence edge of GaN, where that layer comes nearest to the bare defect. A built-in field makes that edge vary with depth, which moves any energy that changes the charge. A binding energy is what it takes to remove the passivant, and a reaction energy is negative where passivation gives energy off. A solid element has its r²SCAN structure, a dense k-mesh, and no spin unless it's Cr, Mn, Fe, Co or Ni. An energy at an edge or at mid-gap has the Fermi level there in GaN, and each defect in its lowest held charge. Atoms keep their numbers in the clean stack, added ones follow those, and z runs across the layers. Each near atom is at its periodic image nearest the defect, so a bond may cross the cell's edge. An IAO charge is an atom's charge in our DFT code's intrinsic atomic orbitals.", "band_edges_eV": {"HSE06": {"GaN": {"valence": 0.0, "conduction": 3.21}, "amorphous Si₃N₄": {"valence": 0.53, "conduction": 4.98}}, "HISS": {"GaN": {"valence": 0.0, "conduction": 4.06}, "amorphous Si₃N₄": {"valence": 0.43, "conduction": 5.71}}, "TASK": {"GaN": {"valence": 0.0, "conduction": 3.11}, "amorphous Si₃N₄": {"valence": 0.61, "conduction": 5.12}}, "r²SCAN": {"GaN": {"valence": 0.0, "conduction": 2.36}, "amorphous Si₃N₄": {"valence": 0.59, "conduction": 4.15}}, "G₀W₀ from HSE06, in the bulk crystal, on HSE06's scale, with no like correction to the defect's levels": {"known_error": "G₀W₀'s edges aren't shown to be better than the hybrids'. It has no vertex terms or vibrations, its gap of Si is 1.41 eV, or 26% over the 1.12 measured at room temperature, and a start from r²SCAN made seven crystals' gaps 6 to 15% narrower.", "GaN": {"valence": -0.8, "conduction": 3.11}}}, "binding_energy_eV": {"against a free S atom": {"with both in charge +1": {"HSE06": 2.13, "HISS": 2.09, "r²SCAN": 2.33}, "with both in charge 0": {"HSE06": 2.75, "HISS": 2.72, "r²SCAN": 3.01}, "with both in charge −1": {"HSE06": 3.42, "HISS": 3.52, "r²SCAN": 3.54}, "at the valence edge": {"HSE06": 3.16, "HISS": 3.6, "r²SCAN": 2.7}, "at mid-gap": {"HSE06": 2.13, "HISS": 2.09, "r²SCAN": 2.33}, "at the conduction edge": {"HSE06": 3.42, "HISS": 3.52, "r²SCAN": 3.54}}}, "reaction_energy_at_mid-gap_eV": {"exchanging atoms with orthorhombic S₈": {"HSE06": 0.72, "HISS": 0.6, "r²SCAN": 0.62}, "from H₂S, giving off H₂": {"HSE06": 1.14, "HISS": 1.1, "r²SCAN": 0.9}}, "effect on the gap of GaN": {"bare, it has a deep level in the gap, with a charge that has rebonded; with the passivant, it has a deep level in the gap": ["HSE06", "HISS", "TASK", "r²SCAN"]}, "lowest_held_charges_as_the_Fermi_level_rises_through_that_gap": {"bare": {"HSE06": ["+1", "−1"], "HISS": ["+1", "−1"], "TASK": ["+1", "−1"], "r²SCAN": ["+1", "−1"]}, "passivated": {"HSE06": ["+3", "+2", "+1", "−1"], "HISS": ["+3", "+2", "+1", "−1"], "TASK": ["+2", "+1", "−1"], "r²SCAN": ["+2", "+1", "−1"]}}, "charge_transition_levels_eV": {"bare": {"+1/0, which are never the lowest together in HSE06": {"HSE06": 2.65, "HISS": 3.12, "TASK": 2.13, "r²SCAN": 1.97}, "+1/−1": {"HSE06": 2.44, "HISS": 2.9, "TASK": 1.99, "r²SCAN": 1.8}, "0/−1, which are never the lowest together in HSE06": {"HSE06": 2.22, "HISS": 2.69, "TASK": 1.85, "r²SCAN": 1.63}}, "passivated": {"+3/+2": {"HSE06": 0.33, "HISS": 0.54, "TASK": -0.48}, "+2/+1": {"HSE06": 0.71, "HISS": 0.97, "TASK": 0.29, "r²SCAN": 0.36}, "+1/0, which are never the lowest together in HSE06": {"HSE06": 2.02, "HISS": 2.49, "TASK": 1.36, "r²SCAN": 1.29}, "+1/−1": {"HSE06": 1.79, "HISS": 2.19, "TASK": 1.18, "r²SCAN": 1.2}, "0/−1, which are never the lowest together in HSE06": {"HSE06": 1.55, "HISS": 1.89, "TASK": 1.0, "r²SCAN": 1.1}}}, "agreement_of_the_functionals": {"spread_of_the_binding_energy_at_mid-gap": "0.24 eV, or 11% of HSE06's binding energy", "all_give_the_reaction_with_the_elements_one_sign": true}, "bare_at_mid-gap_in_HSE06": [{"charge": "+1", "net_spin_moment_mu_B": 0, "atoms": [{"atom": "Ga137", "bonds_angstrom": {"N121": 1.865, "N132": 1.881, "N124": 1.884}, "bond_angles_degrees": [116.4, 119.1, 120.2], "iao_charge": 0.93, "iao_charge_in_the_clean_stack": 0.71}], "largest_move_of_a_host_atom_angstrom": {"within 5 Å": 0.46, "beyond": 0.09}, "included_correction_for_periodic_images_eV": 0.11}], "passivated_in_HSE06": [{"charge": "+3", "net_spin_moment_mu_B": 0, "atoms": [{"atom": "S293", "bonds_angstrom": {"N291": 1.625, "N261": 1.844, "Si201": 2.49, "Ga137": 2.521}, "bond_angles_degrees": [101.0, 102.1, 108.8, 110.8, 112.2, 120.3], "iao_charge": 0.79}, {"atom": "Ga137", "bonds_angstrom": {"N121": 1.877, "N132": 1.892, "N124": 1.916, "S293": 2.521}, "bond_angles_degrees": [82.3, 100.4, 115.0, 116.3, 116.8, 119.9], "iao_charge": 0.8, "iao_charge_in_the_clean_stack": 0.71}, {"atom": "Si194", "bonds_angstrom": {"N280": 1.669, "N242": 1.705, "N277": 1.724, "N185": 1.982}, "bond_angles_degrees": [84.7, 96.2, 114.5, 114.9, 116.6, 131.1], "iao_charge": 1.48, "iao_charge_in_the_clean_stack": 1.47}, {"atom": "N291", "bonds_angstrom": {"S293": 1.625, "Si229": 1.726, "Si203": 1.8}, "bond_angles_degrees": [104.6, 106.1, 139.4], "iao_charge": -0.99, "iao_charge_in_the_clean_stack": -1.12}], "new_bonds_angstrom": {"Ga137–S293": 2.52, "N185–Si194": 1.98, "Si201–S293": 2.49, "N261–S293": 1.84, "N291–S293": 1.63}, "broken_bonds_angstrom": {"Si194–N291": 3.12}, "largest_move_of_a_host_atom_angstrom": {"within 5 Å": 1.05, "beyond": 0.45}, "localised_orbitals": [{"eV": 2.67, "spin": "both", "filling": 0.0, "share_on_the_near_atoms": 0.74, "largest_shares": {"S293": 0.29, "N261": 0.21, "Ga137": 0.07, "N291": 0.06}}], "included_correction_for_periodic_images_eV": 0.85}, {"charge": "+2", "net_spin_moment_mu_B": 1, "atoms": [{"atom": "S293", "bonds_angstrom": {"N291": 1.648, "Ga137": 2.333, "Si201": 2.436}, "bond_angles_degrees": [104.5, 105.9, 130.6], "iao_charge": 0.38}, {"atom": "Ga137", "bonds_angstrom": {"N121": 1.886, "N132": 1.901, "N124": 1.942, "S293": 2.333}, "bond_angles_degrees": [88.1, 101.5, 114.8, 115.2, 115.4, 117.7], "iao_charge": 0.75, "iao_charge_in_the_clean_stack": 0.71}, {"atom": "N261", "bonds_angstrom": {"Si193": 1.762, "Si214": 1.81, "Ga138": 2.017}, "bond_angles_degrees": [100.7, 118.8, 140.3], "iao_charge": -0.86, "iao_charge_in_the_clean_stack": -1.07}, {"atom": "Si194", "bonds_angstrom": {"N280": 1.614, "N242": 1.665, "N277": 1.668}, "bond_angles_degrees": [100.6, 123.2, 132.1], "iao_charge": 1.5, "iao_charge_in_the_clean_stack": 1.47}, {"atom": "N291", "bonds_angstrom": {"S293": 1.648, "Si229": 1.699, "Si203": 1.758}, "bond_angles_degrees": [102.7, 112.5, 134.4], "iao_charge": -0.95, "iao_charge_in_the_clean_stack": -1.12}], "new_bonds_angstrom": {"Ga137–S293": 2.33, "Si201–S293": 2.44, "N291–S293": 1.65}, "broken_bonds_angstrom": {"Si194–N291": 3.37}, "largest_move_of_a_host_atom_angstrom": {"within 5 Å": 1.0, "beyond": 0.32}, "hirshfeld_spins": {"N261": 0.41, "S293": 0.29, "N291": 0.1}, "hyperfine_couplings_MHz": [{"atom": "S293", "isotope": "S-33", "isotropic": 85.8, "principal_values": [48.1, 51.2, 158.2]}, {"atom": "N261", "isotope": "N-14", "isotropic": 26.6, "principal_values": [2.3, 2.4, 75.0]}, {"atom": "N291", "isotope": "N-14", "isotropic": 10.8, "principal_values": [5.0, 5.0, 22.4]}, {"atom": "Si193", "isotope": "Si-29", "isotropic": 18.4, "principal_values": [17.1, 18.5, 19.5]}], "localised_orbitals": [{"eV": 1.17, "spin": "down", "filling": 0.0, "share_on_the_near_atoms": 0.84, "largest_shares": {"N261": 0.38, "S293": 0.28, "N291": 0.09}}, {"eV": 4.3, "spin": "up", "filling": 0.0, "share_on_the_near_atoms": 0.6, "largest_shares": {"S293": 0.22, "N291": 0.09, "Ga137": 0.06, "N124": 0.05}}, {"eV": 4.37, "spin": "down", "filling": 0.0, "share_on_the_near_atoms": 0.56, "largest_shares": {"S293": 0.2, "N291": 0.07, "Ga137": 0.05, "Si201": 0.05}}], "included_correction_for_periodic_images_eV": 0.31}, {"charge": "+1", "net_spin_moment_mu_B": 0, "atoms": [{"atom": "S293", "bonds_angstrom": {"N291": 1.71, "Ga137": 2.265, "Si201": 2.296}, "bond_angles_degrees": [110.1, 110.2, 125.2], "iao_charge": 0.21}, {"atom": "Ga137", "bonds_angstrom": {"N121": 1.904, "N124": 1.918, "N132": 1.951, "S293": 2.265}, "bond_angles_degrees": [92.8, 103.3, 111.6, 113.4, 114.2, 118.2], "iao_charge": 0.72, "iao_charge_in_the_clean_stack": 0.71}, {"atom": "Si194", "bonds_angstrom": {"N280": 1.614, "N242": 1.663, "N277": 1.671}, "bond_angles_degrees": [100.0, 122.2, 132.4], "iao_charge": 1.5, "iao_charge_in_the_clean_stack": 1.47}, {"atom": "N291", "bonds_angstrom": {"Si229": 1.7, "S293": 1.71, "Si203": 1.75}, "bond_angles_degrees": [100.9, 111.7, 111.7], "iao_charge": -0.98, "iao_charge_in_the_clean_stack": -1.12}], "new_bonds_angstrom": {"Ga137–S293": 2.26, "Si201–S293": 2.3, "N291–S293": 1.71}, "broken_bonds_angstrom": {"Si194–N291": 3.36}, "largest_move_of_a_host_atom_angstrom": {"within 5 Å": 1.0, "beyond": 0.58}, "localised_orbitals": [{"eV": 0.26, "spin": "both", "filling": 1.0, "share_on_the_near_atoms": 0.66, "largest_shares": {"S293": 0.22, "N272": 0.17, "N291": 0.1, "N278": 0.08}}], "included_correction_for_periodic_images_eV": 0.04, "near_atoms_angstrom": {"Ga137": [-0.08, -0.19, -1.01], "S293": [0.11, -0.67, 1.19], "N124": [0.41, 1.61, -1.45], "N121": [-1.85, -0.77, -1.43], "N132": [1.24, -1.53, -1.52], "N291": [-1.13, -0.48, 2.36], "Si201": [2.1, 0.14, 2.0], "N272": [2.71, -1.17, 0.95], "N157": [2.1, 1.99, 1.26], "Ga139": [3.0, -1.0, -0.89], "N261": [-0.54, 3.03, 1.24], "Ga142": [-2.16, -2.56, -0.62], "N281": [0.02, 1.6, 3.34], "Si203": [-0.19, 0.0, 3.75], "Ga109": [0.42, 1.61, -3.42], "Si229": [-1.97, -1.93, 2.63], "N241": [1.4, -0.68, 3.51], "Ga106": [-1.82, -0.73, -3.4], "Ga117": [1.29, -1.49, -3.46], "N92": [-0.05, -0.19, -4.02], "N242": [-3.6, -1.64, 3.16], "Si194": [-4.04, -0.29, 4.02], "N280": [-5.11, 0.78, 3.47], "N277": [-3.65, -0.79, 5.57]}}, {"charge": "0", "net_spin_moment_mu_B": 1, "atoms": [{"atom": "S293", "bonds_angstrom": {"Ga137": 2.197, "Si201": 2.251}, "bond_angles_degrees": [111.3], "iao_charge": -0.08}, {"atom": "Ga137", "bonds_angstrom": {"N132": 1.921, "N121": 1.921, "N124": 1.95, "S293": 2.197}, "bond_angles_degrees": [93.8, 102.9, 112.0, 112.2, 115.9, 117.5], "iao_charge": 0.71, "iao_charge_in_the_clean_stack": 0.71}], "new_bonds_angstrom": {"Ga137–S293": 2.2, "Si201–S293": 2.25}, "largest_move_of_a_host_atom_angstrom": {"within 5 Å": 0.34, "beyond": 0.06}, "hirshfeld_spins": {"S293": 0.57, "N261": 0.2}, "hyperfine_couplings_MHz": [{"atom": "S293", "isotope": "S-33", "isotropic": 31.0, "principal_values": [-36.2, -35.0, 164.4]}, {"atom": "Ga137", "isotope": "Ga-69", "isotropic": -48.1, "principal_values": [-51.3, -47.2, -45.9]}, {"atom": "N261", "isotope": "N-14", "isotropic": 16.4, "principal_values": [4.4, 4.5, 40.3]}, {"atom": "N241", "isotope": "N-14", "isotropic": 4.4, "principal_values": [2.6, 2.7, 8.0]}], "localised_orbitals": [{"eV": 1.92, "spin": "down", "filling": 0.0, "share_on_the_near_atoms": 0.86, "largest_shares": {"S293": 0.55, "N261": 0.18}}], "included_correction_for_periodic_images_eV": 0.0}, {"charge": "−1", "net_spin_moment_mu_B": 0, "atoms": [{"atom": "S293", "bonds_angstrom": {"Ga137": 2.134, "Si201": 2.168}, "bond_angles_degrees": [111.0], "iao_charge": -0.41}, {"atom": "Ga137", "bonds_angstrom": {"N121": 1.938, "N132": 1.94, "N124": 1.959, "S293": 2.134}, "bond_angles_degrees": [100.2, 102.6, 110.5, 111.0, 114.8, 116.3], "iao_charge": 0.69, "iao_charge_in_the_clean_stack": 0.71}], "new_bonds_angstrom": {"Ga137–S293": 2.13, "Si201–S293": 2.17}, "largest_move_of_a_host_atom_angstrom": {"within 5 Å": 0.3, "beyond": 0.07}, "localised_orbitals": [{"eV": 0.96, "spin": "both", "filling": 1.0, "share_on_the_near_atoms": 0.66, "largest_shares": {"N281": 0.2, "S293": 0.18, "N241": 0.08, "N291": 0.08}}, {"eV": 1.35, "spin": "both", "filling": 1.0, "share_on_the_near_atoms": 0.73, "largest_shares": {"S293": 0.55}}], "included_correction_for_periodic_images_eV": 0.12}], "higher_forms_with_the_passivant": {"charge +2": {"r²SCAN": [{"eV_higher": 0.49, "net_spin_moment_mu_B": 1, "new_bonds_angstrom": {"Ga137–S293": 2.33, "N177–N241": 1.52, "Si201–S293": 2.2, "Si203–S293": 2.5}}]}, "charge +1": {"r²SCAN": [{"eV_higher": 0.03, "net_spin_moment_mu_B": 0, "new_bonds_angstrom": {"Ga137–S293": 2.25, "Si201–S293": 2.38, "N291–S293": 1.7}, "broken_bonds_angstrom": {"Si194–N291": 3.3}}, {"eV_higher": 0.07, "net_spin_moment_mu_B": 0, "new_bonds_angstrom": {"Ga137–S293": 2.34, "Si201–N281": 2.03, "Si201–S293": 2.15, "N272–S293": 1.73}, "broken_bonds_angstrom": {"Si201–N272": 2.87}}, {"eV_higher": 0.51, "net_spin_moment_mu_B": 0, "new_bonds_angstrom": {"Ga137–S293": 2.31, "N177–N241": 1.52, "Si201–S293": 2.21, "Si203–S293": 2.35}, "broken_bonds_angstrom": {"Si203–N241": 2.31}}, {"eV_higher": 0.78, "net_spin_moment_mu_B": 0, "new_bonds_angstrom": {"Ga137–S293": 2.31, "Si201–S293": 2.41, "N261–S293": 1.88}}, {"eV_higher": 0.83, "net_spin_moment_mu_B": 2, "new_bonds_angstrom": {"Ga137–S293": 2.24, "Si201–S293": 2.24}}, {"eV_higher": 1.1, "net_spin_moment_mu_B": 0, "new_bonds_angstrom": {"Ga137–S293": 2.19, "Si201–S293": 2.26}}, {"eV_higher": 1.13, "net_spin_moment_mu_B": 0, "new_bonds_angstrom": {"Ga137–S293": 2.66, "Si201–S293": 2.13, "N281–S293": 1.83}, "broken_bonds_angstrom": {"N157–Si201": 2.89}}]}, "charge 0": {"r²SCAN": [{"eV_higher": 0.8, "net_spin_moment_mu_B": 1, "new_bonds_angstrom": {"Ga137–S293": 2.25, "Si201–S293": 2.32, "N291–S293": 1.72}, "broken_bonds_angstrom": {"Si194–N291": 3.12}}, {"eV_higher": 0.88, "net_spin_moment_mu_B": 1, "new_bonds_angstrom": {"Ga137–S293": 2.24, "Si201–S293": 2.39, "N291–S293": 1.7}, "broken_bonds_angstrom": {"Si194–N291": 3.07}}]}}, "binding_energy_in_a_second_code_eV": {"about": "r²SCAN single points on the same structures, against a free S atom, with both cells in charge 0 and no correction for their images.", "VASP 6.6.1": 2.99, "our DFT code": 3.01}, "run_times": ["r²SCAN relaxation in our DFT code, 6 runs (291 to 292 atoms): 60 to 238 s each on 16 vCPUs (AMD EPYC).", "search of the defect's forms with the learned potential PET-MAD, 3 runs (291 to 292 atoms): 215 to 395 s each on 16 vCPUs (AMD EPYC, Intel Xeon).", "r²SCAN single point with a search for lower states in our DFT code, 4 runs (291 to 292 atoms): 124 to 374 s each on 16 vCPUs (AMD EPYC, Intel Xeon).", "r²SCAN rough single points on the proposed forms in our DFT code, 5 runs (291 to 292 atoms): 87 to 210 s each on 16 vCPUs (AMD EPYC, AMD EPYC 9755, Intel Xeon, Intel Xeon 6975P-C).", "HSE06 relaxation in our DFT code (292 atoms): 520 s on 16 vCPUs (AMD EPYC).", "HSE06 single point with a search for lower states in our DFT code (292 atoms): 599 s on 32 vCPUs (AMD EPYC).", "HSE06 relaxation in our DFT code, 3 runs (291 atoms): 26 to 31 s each on one H200.", "HSE06 single point with a search for lower states in our DFT code, 3 runs (291 atoms): 40 to 67 s each on one H200.", "HISS single point with a search for lower states in our DFT code, 3 runs (291 atoms): 64 to 103 s each on one H200.", "HISS single point with a search for lower states in our DFT code (292 atoms): 620 s on 32 vCPUs (AMD EPYC).", "TASK single point with a search for lower states in our DFT code, 4 runs (291 to 292 atoms): 135 to 560 s each on 16 vCPUs (AMD EPYC, Intel Xeon).", "r²SCAN relaxation in our DFT code, 36 runs (292 atoms): 12 to 52 s each on one H100.", "relaxations with a learned potential, and not DFT, 8 runs (292 atoms): 6 to 19 s each on one shared H100.", "r²SCAN single point with a search for lower states in our DFT code, 6 runs (292 atoms): 12 to 28 s each on one H100.", "HSE06 relaxation in our DFT code, 8 runs (292 atoms): 17 to 97 s each on one H100.", "HSE06 single point with a search for lower states in our DFT code, 5 runs (292 atoms): 40 to 54 s each on one H100.", "HISS single point with a search for lower states in our DFT code, 5 runs (292 atoms): 54 to 65 s each on one H100.", "TASK single point with a search for lower states in our DFT code, 5 runs (292 atoms): 13 to 19 s each on one H100."]}